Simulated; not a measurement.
{"formula": "CaCuScSeS2", "space_group": "Cmcm", "property": "Seebeck coefficient against doping and temperature", "of": {"carriers": "electrons"}, "method": {"name": "Boltzmann equation at a constant relaxation time, on r²SCAN's bands with spin–orbit coupling", "program": "The DFT code and BoltzTraP2 26.3.1", "known_error": "In our tests on 18 doped crystals with gaps under 1 eV in r²SCAN, it missed 76 measured coefficients by 24 μV/K in the median, and nine in ten by under 100. Our checks add no k-points between the lines that a note describes, so a value can occasionally be off by several times what they show, above all where many bands cross near an edge, as in a supercell."}, "notes": ["Each mass is that of one parabolic band with as many electrons and the same conductivity or Seebeck coefficient. Those are of the electrons alone, and count the undoped crystal's own among them.", "The values without an axis are for grains of all orientations side by side.", "While one sign of carrier conducts, the coefficient depends on how the relaxation time changes with energy, and not on its length. The second set of values has scattering in proportion to the density of states, which in doped crystals missed measurements by more, nearly always falling short, and sometimes had the wrong sign.", "The highest power factor is sought among the dopings of 10¹⁷ to 10²¹ per cm³ that give the coefficient the carriers' own sign, and leave the Fermi level within 0.5 eV of the gap.", "Doping only moves the Fermi level in the static crystal's bands, which is crude at 10²¹ per cm³. Phonon drag and polarons are left out, and whether the crystal can be so doped or so heated isn't calculated.", "The remaining notes are on the crystal's structure and ground state.", "r²SCAN puts Cu's and Ag's filled d levels too high, so such a compound's gap is typically 0.6 to 1.1 eV too narrow, and can close."], "caution": "Some of these results are doubtful; see the notes after them.", "values": {"net_doping_per_cm3": [1e+18, 1e+19, 1e+20, 1e+21], "seebeck_coefficient_microvolt_per_K": {"300 K": [-521, -324, -146, -44], "600 K": [-618, -421, -231, -83], "900 K": [-508, -476, -284, -114]}, "seebeck_coefficient_with_scattering_by_density_of_states_microvolt_per_K": {"300 K": [-473, -277, -102, -24], "600 K": [-559, -361, -172, -47], "900 K": [-499, -414, -222, -69]}, "seebeck_coefficient_by_axis_microvolt_per_K": {"a": {"300 K": [-523, -327, -149, -49], "600 K": [-625, -428, -238, -90], "900 K": [-553, -485, -292, -121]}, "b": {"300 K": [-523, -326, -140, -19], "600 K": [-597, -399, -205, -44], "900 K": [-592, -440, -245, -69]}, "c": {"300 K": [-510, -314, -136, -33], "600 K": [-604, -406, -216, -64], "900 K": [-285, -455, -267, -102]}}, "conductivity_over_relaxation_time_1e18_per_ohm_m_s": {"300 K": [0.03, 0.3, 2.9, 25], "600 K": [0.028, 0.28, 2.8, 24], "900 K": [0.033, 0.26, 2.6, 23]}, "conductivity_over_relaxation_time_by_axis_1e18_per_ohm_m_s": {"a": {"300 K": [0.061, 0.61, 6.1, 58], "600 K": [0.06, 0.6, 6.0, 57], "900 K": [0.071, 0.58, 5.8, 54]}, "b": {"300 K": [0.011, 0.11, 1.1, 5.9], "600 K": [0.01, 0.1, 0.97, 5.5], "900 K": [0.0096, 0.082, 0.79, 5.0]}, "c": {"300 K": [0.016, 0.16, 1.5, 11], "600 K": [0.014, 0.14, 1.3, 9.8], "900 K": [0.018, 0.12, 1.2, 9.1]}}, "undoped_seebeck_coefficient_microvolt_per_K": {"600 K": 18, "900 K": 9}, "undoped_seebeck_coefficient_with_scattering_by_density_of_states_microvolt_per_K": {"600 K": -140, "900 K": -121}, "undoped_seebeck_coefficient_by_axis_microvolt_per_K": {"a": {"600 K": -99, "900 K": -109}, "b": {"600 K": -668, "900 K": -456}, "c": {"600 K": 463, "900 K": 381}}, "undoped_conductivity_over_relaxation_time_1e18_per_ohm_m_s": {"600 K": 0.00042, "900 K": 0.02}, "undoped_conductivity_over_relaxation_time_by_axis_1e18_per_ohm_m_s": {"a": {"600 K": 0.00081, "900 K": 0.039}, "b": {"600 K": 9.1e-05, "900 K": 0.0038}, "c": {"600 K": 0.00035, "900 K": 0.017}}, "undoped_carriers_of_each_sign_per_cm3": {"600 K": 7400000000000000.0, "900 K": 3.8e+17}, "fermi_level_above_the_conduction_band_bottom_eV": {"300 K": [-0.09, -0.03, 0.05, 0.25], "600 K": [-0.24, -0.12, 0.01, 0.24], "900 K": [-0.4, -0.23, -0.05, 0.22]}, "conductivity_mass_in_electron_masses": {"300 K": [0.95, 0.95, 0.97, 1.1], "600 K": [1.0, 1.0, 1.0, 1.2], "900 K": [1.1, 1.1, 1.1, 1.2]}, "seebeck_mass_in_electron_masses": {"300 K": [1.2, 1.2, 1.3, 1.5], "600 K": [1.3, 1.3, 1.3, 1.4], "900 K": [1.4, 1.4, 1.4, 1.4]}, "highest_power_factor_over_relaxation_time_1e10_W_per_m_K2_s": {"300 K": 6.3, "600 K": 19, "900 K": 32}, "doping_at_that_power_factor_per_cm3": {"300 K": 2e+20, "600 K": 4e+20, "900 K": 6e+20}, "seebeck_coefficient_at_that_power_factor_microvolt_per_K": {"300 K": -117, "600 K": -129, "900 K": -147}, "gap_of_these_bands_eV": 1.0}, "structure": {"cell": {"a": 3.777, "b": 12.76, "c": 10.043}, "sites": [["Ca", "4c", 0, 0.2313, 0.25], ["Cu", "4c", 0, 0.5256, 0.25], ["Sc", "4a", 0, 0, 0], ["Se", "4c", 0, 0.9073, 0.25], ["S", "8f", 0, 0.3691, 0.5677]], "relaxed_in": "r²SCAN", "starting_structure": "a calculated one from the Open Quantum Materials Database"}, "ground_state": {"method": "r²SCAN", "program": "dft", "energy_above_hull_meV_per_atom": 33, "magnetic_order": "none"}, "notes_on_the_results": {"notes": ["The undoped crystal's own electrons and holes change the coefficient by 10 μV/K or more up to 10¹⁸ per cm³ at 900 K, and the second set's often at heavier doping and lower temperature too. Those values hang on the gap, and on giving electrons and holes the same relaxation time. r²SCAN usually makes a gap too narrow. HSE06 gives these bands a gap of 1.64 eV.", "The bands have a gap of 1.00 eV, against a gap of 1.03 eV without spin–orbit coupling.", "Within 0.3 eV of their bottom, the conduction bands have minima at the zone-boundary point k = (0, 1, 0) (one valley). Here k is in the reciprocal axes of the conventional cell. Valleys with a barrier of under 15 meV between them count as one. Where two bands cross, the interpolation can make the crossing look like a valley.", "The sums count the calculated bands' states within 1.2 eV of the band edges, with BoltzTraP2's limit on the Fermi function's argument (fd._FD_XMAX) set to 60. For the second set, our script finds the mean squared velocity at each energy in bins of 0.005 meV, on up to eight randomly shifted k-meshes.", "BoltzTraP2 interpolated the bands from 729 k-points that symmetry leaves distinct, and misses further points near the edges by about 1 meV. The crystal's lattice planes lie up to 10.0 Å apart, so each k-point near a band edge was put on a line of 16 across the zone, at right angles to those planes. As a check, the sums were repeated with lines of half as many, and with a Fourier series that is smoother from one line to the next, each time with other random shifts. That changes the given tables of Seebeck coefficients and conductivities by 2% or less, with a coefficient's size taken as at least 86 μV/K and at most 500.", "The undoped values hang on the gap, and the coefficient above all on the assumption that electrons and holes have the same relaxation time. At 600 and 900 K the two sets disagree even in its sign, so the bands alone don't settle it. At 600 K they hold only for a perfect crystal, since a real one's defects can outnumber so few carriers. At 300 K so few carriers cross the gap that they aren't given."]}, "run_times": {"this_property": ["r²SCAN+SOC single point with band energies, 3 runs (12 atoms, 48 k-points): from 22 s (bands at 42 k-points) to 45 s (bands at 70 k-points) on 16 vCPUs (Intel Xeon), summing to 1.8 min.", "r²SCAN+SOC single point with band energies, 3 runs (12 atoms, 48 k-points, bands at 191 k-points): 2.5 to 3.4 min each on 16 vCPUs (Intel Xeon), summing to 8.6 min.", "BoltzTraP2, band interpolation and Boltzmann transport, 3 runs (12 atoms, 10 bands): from 12 s (385 irreducible k-points) to 17 s (729 irreducible k-points) on 4 vCPUs (AMD EPYC), summing to 43 s.", "BoltzTraP2, band interpolation and search for valleys (12 atoms, 10 bands, 162 irreducible k-points): 2 s on 4 vCPUs (AMD EPYC).", "Together these used 2.8 vCPU-hours."]}}